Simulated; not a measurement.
{"formula": "Ag5Al2", "space_group": "C2/c", "property": "relaxed structure and formation energy", "method": {"name": "r²SCAN", "program": "dft", "known_error": "On alloys and other crystals with few anions or none in our tests, it missed measured formation enthalpies by 0.05 eV per atom and volumes by 1.5% on average. Its competing phases and elements may have used any of our builds. Put on one zero, their energies agreed within 0.13 meV per atom in nine of ten, but about one magnetic run in fifty ended in another state."}, "notes": ["A learned potential took the relaxation's first steps, and DFT finished it. No distortion of lower symmetry was looked for, except any that an order of spins or orbitals brings, so the crystal may be unstable against one.", "The hull is built from a list of measured and predicted phases of these elements, in the same method. Most of those were relaxed by a learned potential and then loosely by DFT, which in a few left the potential's cell as it was.", "In our tests the cohesive energies of 22 transition metals missed by 0.4 eV per atom on average, and a compound carries its elements' errors in proportion.", "The states at the Fermi level are averaged over about 0.1 eV.", "A label such as Ag1 counts that element's sites, in the structure's order.", "The formation energy is relative to fcc Ag and fcc Al.", "Our list of phases has no other structure of this formula, so none was compared."], "structure": {"cell": {"a": 12.756, "b": 4.936, "c": 7.411, "beta": 94.87}, "sites": [["Ag", "4e", 0, 0.1834, 0.25], ["Ag", "8f", 0.135, 0.1782, 0.9606], ["Ag", "8f", 0.2164, 0.3309, 0.3219], ["Al", "8f", 0.075, 0.3269, 0.6062]], "relaxed_in": "r²SCAN", "before_relaxation": {"source": "a calculated one from the Alexandria database", "space_group": "C2/c", "cell": {"a": 12.849, "b": 5.097, "c": 7.37, "beta": 94.22}, "sites": [["Ag", "4e", 0, 0.191, 0.25], ["Ag", "8f", 0.1333, 0.1727, 0.9577], ["Ag", "8f", 0.2161, 0.34, 0.321], ["Al", "8f", 0.0772, 0.3287, 0.6048]]}}, "values": {"formation_energy_eV_per_atom": -0.042, "energy_above_hull_meV_per_atom": 19, "cohesive_energy_eV_per_atom": 3.12, "band_gap_eV": 0.0, "states_at_fermi_level_per_eV_per_atom": 0.26, "unenhanced_sommerfeld_coefficient_mJ_per_K2_per_mol_of_atoms": 0.62, "density_g_per_cm3": 8.48, "volume_Å3_per_atom": 16.6, "magnetic_order": "none", "dimensions_of_bonding": 3, "is_polar": false, "nearest_neighbours_Å": {"Ag–Al": 2.77}, "neighbours": {"Ag1": "6 Al (2 at 2.82, 2 at 2.84 and 2 at 2.93 Å) and 6 Ag (2 at 2.85 and 4 at 2.86 Å) [anticuboctahedron]", "Ag2": "4 Al at 2.77 to 2.85 Å and 8 Ag at 2.85 to 3.03 Å [anticuboctahedron]", "Ag3": "3 Al (1 at 2.78, 1 at 2.86 and 1 at 2.89 Å) and 9 Ag at 2.82 to 2.94 Å [anticuboctahedron]", "Al": "10 Ag at 2.77 to 2.93 Å and 2 Al at 2.92 and 2.98 Å [anticuboctahedron]"}, "lowest_mixture_of_other_formulas": [{"formula": "Ag3Al", "space_group": "R3", "share_of_atoms": 0.857, "formation_energy_eV_per_atom": -0.064, "structure_is_from": "the Materials Project"}, {"formula": "AgAl", "space_group": "Pmmn", "share_of_atoms": 0.143, "formation_energy_eV_per_atom": -0.043, "structure_is_from": "Alexandria"}], "energy_above_that_mixture_meV_per_atom": 19}, "notes_on_the_results": {"notes": ["The relaxed crystal is itself among the listed phases, one from Alexandria.", "No lower state came from starting with parallel spins."]}, "run_times": {"relaxation_and_ground_state": ["The learned potential PET-MAD, first guess at the structure, which DFT may not use (14 atoms): 12 s on 4 vCPUs (Intel Xeon).", "r²SCAN single point, 4 runs (14 atoms): from 6 s (45 k-points, spin-polarised) to 14 s (400 k-points) on 16 vCPUs (AMD EPYC), summing to 40 s.", "r²SCAN single point (14 atoms, 162 k-points, light settings): 14 s on 4 vCPUs (Intel Xeon 6975P-C).", "r²SCAN relaxation, 2 runs (14 atoms): 12 s (192 k-points, 5 steps) and 23 s (400 k-points, 4 steps) on 16 vCPUs.", "r²SCAN single point with band energies (14 atoms, 225 k-points, bands at 264 k-points): 15 s on 16 vCPUs (AMD EPYC).", "Together these used 26 vCPU-minutes."]}}